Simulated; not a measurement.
{"stack_from_the_bottom_up": "Al3Sc(111) | Si-terminated NiSi2(111)", "subject": "The electrical resistance and the adhesion of a clean, sharp join of two conductors, as at the floor of a via in a chip's wiring.", "series": ["Sharp joins with Al3Sc(111) (what changes is the other conductor, and with it the match of the lattices)", "Sharp joins with Si-terminated NiSi2(111) (what changes is the other conductor, and with it the match of the lattices)"], "method": {"structure": "Plane-wave PAW r²SCAN in our DFT code, at 0 K, with a smooth cutoff centred on 480 eV and no spin–orbit coupling. The slab has 144 atoms and 87 Å², with vacuum beyond it and a dipole correction. Its crystals share one plane lattice, at which each bulk was relaxed along the normal. Each lead's outer planes keep that bulk's spacing, and the upper ones move as one block. The rest was relaxed with 12 k-points in the plane and 0.2 eV of Gaussian smearing, without spin.", "search": "The learned potentials PET-MAD-XS and PET-MAD proposed forms, in 360 relaxations and short anneals. Those varied each crystal's translation and twin, and the number of each lead's atoms at its face (by whole formula units), which come from or go to its bulk. 2 of 2 independent searches ended within 0.01 J/m² of PET-MAD's lowest. r²SCAN relaxed 6 forms, and the lowest that kept both leads' crystals whole is given. The faces, their terminations and orientation, and the repeat were chosen, and not searched. The interfaces were kept sharp, so mixing and reaction weren't tried.", "resistance": "Landauer transmission at zero bias between two semi-infinite perfect crystals, from plane-wave PAW DFT in our DFT code, in r²SCAN, PBEsol and LAK (the meta-GGA of Lebeda, Aschebrock and Kümmel), all on one structure. The junction's potential comes from a slab of 248 atoms, with about 15 Å or more of each crystal, k-points that span 38 Å or more, a Gaussian smearing of 0.1 eV and no search for lower electronic states. Each crystal's potential comes from a bulk run of its own. The plane waves fade out smoothly around 480 eV in r²SCAN, 360 eV in PBEsol and 570 eV in LAK. The conductance per area, G, is averaged over the electrons' energies at 300 K, with the atoms at rest, and is summed over 74 inequivalent k-points in r²SCAN, on a fixed mesh of 12×12. With G₁ and G₂ the perfect crystals' ballistic conductances, the specific resistance is 1/G − (1/G₁ + 1/G₂)/2, a formula that takes the arriving electrons' directions to be randomised. 1 fΩ m² is 10⁻¹⁵ Ω m².", "adhesion": "The work of adhesion parts two materials. A bare lead is left with a perfect, pure face, for which any atoms come from or go to its bulk. Each half keeps the stack's plane lattice, and was shaken and relaxed by r²SCAN, with no search for reconstructions. The energies are single points with 22 k-points and 0.15 eV of smearing, extrapolated to none, each with a search for lower electronic states, which tries other magnetic orders in r²SCAN only. PBEsol and RPBE use r²SCAN's structures, scaled evenly to their own mean volume of the two leads."}, "checks_and_errors": {"resistance": "This method missed its lab check. On sharp joins of 27 pairs of elemental metals, the main method differed from the resistances measured in cold, mostly sputtered multilayers by a factor of 1.8 on average, with 16 too high, and several off by over threefold. A magnet counted by a quarter of the sum of its two spins' resistances. Without the 4 pairs that mix most in those samples the mean factor was 1.6. Where two pairs' measurements differ by over 75%, it ordered them rightly 83% of the time. Through a layer of h-BN it was many orders of magnitude under the one measurement, whose transferred sheet may not have been in clean contact. We found no usable measurement for a conducting liner, a residue or a compound's join. As a second code, SIESTA with TBtrans repeated 88 of our smaller junctions in PBEsol, on the same structures and by the same formula. Of those, 53 had a liner or residue, and 81 were drawn at random. It gave no result on 2 more. It hadn't finished 2 more. Our DFT code's whole resistance differed from SIESTA's by a median 1.9%, and by at most 17%.", "adhesion": "Works of adhesion missed our lab check, on 12 similar pairs, nearly all with Cu. Clean cells at 0 K differed from the measurements, most of which were made hot, by 99% of their size on average (10 too high).", "our_tests_of_these_stacks": "In 12 stacks, longer leads with refined k-points moved the resistance by under 4%, but by 9% through graphene. In eight, denser k-points moved the work by under 1%. Relaxing 4 Å more of each lead moved the work by up to 3%, and the resistance by up to 4% in six joins and by 5, 9 and 21% through three crystalline films. In 12 joins drawn at random, a search of twice the effort from another seed found a form over 0.01 J/m² lower once, by 0.02 J/m². Another orientation can change both values far more. ", "limits": "A real join is often rough, mixed or contaminated. A small repeat has no widely spaced misfit dislocations, and fixes the crystals' orientation and strain."}, "layers_in_r²SCAN": {"lower Al3Sc": {"crystal": "L12", "surface_cells": 3, "principal_strains_in_the_plane_percent": [0.3, 0.3], "strain_along_the_normal_percent": -0.1}, "upper NiSi2": {"crystal": "fluorite", "surface_cells": 7, "principal_strains_in_the_plane_percent": [-0.3, -0.3], "strain_along_the_normal_percent": 0.2, "least_angle_between_its_closest_rows_and_those_of_the_crystal_below_deg": 11}, "atoms_added_to_the_lower_and_the_upper_lead's_perfect_face": [0, 0]}, "resistance": {"by_method": {"r²SCAN": {"specific_resistance_fOhm_m2": 2.49, "conductance_per_fOhm_m2": 0.2332, "perfect_crystal's_ballistic_conductance_per_fOhm_m2": {"lower Al3Sc": 0.538, "upper NiSi2": 0.579}, "percent_of_channels_reflected": {"lower Al3Sc": 56.7, "upper NiSi2": 59.7}, "percent_that_must_reflect_for_want_of_a_channel_at_the_same_wavevector_of_this_cell": {"lower Al3Sc": 7.0, "upper NiSi2": 13.0}, "change_in_the_resistance_on_every_other_k_point_percent": 4.1}, "PBEsol": {"specific_resistance_fOhm_m2": 2.2, "conductance_per_fOhm_m2": 0.2555, "perfect_crystal's_ballistic_conductance_per_fOhm_m2": {"lower Al3Sc": 0.546, "upper NiSi2": 0.622}, "percent_of_channels_reflected": {"lower Al3Sc": 53.3, "upper NiSi2": 58.9}, "percent_that_must_reflect_for_want_of_a_channel_at_the_same_wavevector_of_this_cell": {"lower Al3Sc": 3.0, "upper NiSi2": 15.0}, "program's_estimate_of_the_k_sum's_error_in_the_conductance_percent": 0.5}, "LAK": {"specific_resistance_fOhm_m2": 2.72, "conductance_per_fOhm_m2": 0.2199, "perfect_crystal's_ballistic_conductance_per_fOhm_m2": {"lower Al3Sc": 0.538, "upper NiSi2": 0.558}, "percent_of_channels_reflected": {"lower Al3Sc": 59.1, "upper NiSi2": 60.6}, "percent_that_must_reflect_for_want_of_a_channel_at_the_same_wavevector_of_this_cell": {"lower Al3Sc": 9.0, "upper NiSi2": 12.0}, "change_in_the_resistance_on_every_other_k_point_percent": 1.3}}, "range_across_methods_as_percent_of_their_mean": 21.3, "what_it_adds_to_a_via_of_10_by_10_nm_in_r²SCAN_ohm": 24.9, "specific_resistance_if_the_join_scattered_every_electron_at_random_from_r²SCAN's_leads_fOhm_m2": 1.79}, "adhesion": {"lower Al3Sc | upper NiSi2": {"work_of_adhesion_J_m2": {"r²SCAN": 1.82, "PBEsol": 2.02, "RPBE": 1.48}, "work_functions_of_the_parted_faces_in_r²SCAN_eV": {"lower half": 4.3, "upper half": 4.61}}}, "with_copper_for_comparison": {"Cu(111) | Al3Sc(111)": {"specific_resistance_fOhm_m2": {"r²SCAN": 1.59, "PBEsol": 1.6, "LAK": 1.6}, "work_of_adhesion_J_m2": {"r²SCAN": 2.57, "PBEsol": 2.73, "RPBE": 1.98}}}, "bonds_and_charges_in_r²SCAN": {"lower Al3Sc | upper NiSi2": {"spacing_of_the_two_first_layers_A": 2.16, "their_ranges_of_heights_A": [0.63, 0.14], "pairs_of_the_two_materials": {"Al-Si": {"shortest_A": 2.49, "within_2.78_A": {"per_nm2": 10.3, "mean_A": 2.59}}, "Al-Ni": {"shortest_A": 2.96, "within_3.01_A": {"per_nm2": 3.4, "mean_A": 2.98}}, "Sc-Si": {"shortest_A": 2.57, "within_3.07_A": {"per_nm2": 8.0, "mean_A": 2.85}}, "Sc-Ni": {"shortest_A": 2.97, "within_3.3_A": {"per_nm2": 1.1, "mean_A": 2.97}}}, "atoms_at_the_interface": {"lower Al3Sc": {"Al": {"atoms": 9, "mean_bader_charge_e": 0.12}, "Sc": {"atoms": 3, "mean_bader_charge_e": 1.34}}, "upper NiSi2": {"Si": {"atoms": 7, "mean_bader_charge_e": -0.37}}}}, "the leads' deeper relaxed planes": {"lower Al3Sc": {"Al": {"atoms": 18, "mean_bader_charge_e": -0.43}, "Sc": {"atoms": 6, "mean_bader_charge_e": 1.28}}, "upper NiSi2": {"Si": {"atoms": 21, "mean_bader_charge_e": 0.53}, "Ni": {"atoms": 7, "mean_bader_charge_e": -1.02}}}, "net_bader_charge_e_per_nm2": {"lower Al3Sc": 6.1, "upper NiSi2": -6.1}}, "structure": {"about": "The relaxed slab. Its first 24 atoms and its next 42 are perfect crystal, which the lower and the upper lead continue.", "cell_A": [[10.0433, 0.0, 0.0], [-5.0216, 8.6977, 0.0], [0.0, 0.0, 36.0]], "atoms_A": [["Al", -1.674, 5.798, 8.857], ["Al", 3.348, 2.899, 8.857], ["Al", 8.369, 0.0, 8.857], ["Al", 0.837, 1.45, 8.857], ["Al", 0.837, 7.248, 8.857], ["Al", 5.859, 4.349, 8.857], ["Al", 0.837, 4.349, 8.857], ["Al", 5.859, 1.45, 8.857], ["Al", -4.185, 7.248, 8.857], ["Sc", -1.674, 2.899, 8.857], ["Sc", 3.348, 0.0, 8.857], ["Sc", 3.348, 5.798, 8.857], ["Al", 1.674, 0.0, 6.5], ["Al", 1.674, 5.798, 6.5], ["Al", 6.696, 2.899, 6.5], ["Al", -0.837, 4.349, 6.5], ["Al", 4.185, 1.45, 6.5], ["Al", 4.185, 7.248, 6.5], ["Al", -0.837, 7.248, 6.5], ["Al", 4.185, 4.349, 6.5], ["Al", -0.837, 1.45, 6.5], ["Sc", -3.348, 5.798, 6.5], ["Sc", 1.674, 2.899, 6.5], ["Sc", 6.696, 0.0, 6.5], ["Si", -3.847, 8.298, 24.315], ["Si", 7.631, 0.843, 24.315], ["Si", 4.044, 2.085, 24.315], ["Si", 0.457, 3.328, 24.315], ["Si", 6.914, 4.57, 24.315], ["Si", 3.327, 5.813, 24.315], ["Si", -0.26, 7.055, 24.315], ["Ni", 5.479, 6.227, 25.098], ["Ni", 1.892, 7.47, 25.098], ["Ni", 3.327, 0.014, 25.098], ["Ni", -0.26, 1.257, 25.098], ["Ni", 6.196, 2.499, 25.098], ["Ni", 2.609, 3.742, 25.098], ["Ni", -0.978, 4.985, 25.098], ["Si", 4.044, 7.884, 25.881], ["Si", 5.479, 0.429, 25.881], ["Si", 1.892, 1.671, 25.881], ["Si", 8.348, 2.914, 25.881], ["Si", 4.761, 4.156, 25.881], ["Si", 1.175, 5.399, 25.881], ["Si", -2.412, 6.641, 25.881], ["Si", 3.327, 0.014, 27.431], ["Si", -0.26, 1.257, 27.431], ["Si", 6.196, 2.499, 27.431], ["Si", 2.609, 3.742, 27.431], ["Si", -0.978, 4.985, 27.431], ["Si", 5.479, 6.227, 27.431], ["Si", 1.892, 7.47, 27.431], ["Ni", -2.412, 6.641, 28.215], ["Ni", 4.044, 7.884, 28.215], ["Ni", 5.479, 0.429, 28.215], ["Ni", 1.892, 1.671, 28.215], ["Ni", 8.348, 2.914, 28.215], ["Ni", 4.761, 4.156, 28.215], ["Ni", 1.175, 5.399, 28.215], ["Si", -3.847, 8.298, 28.998], ["Si", 7.631, 0.843, 28.998], ["Si", 4.044, 2.085, 28.998], ["Si", 0.457, 3.328, 28.998], ["Si", 6.914, 4.57, 28.998], ["Si", 3.327, 5.813, 28.998], ["Si", -0.26, 7.055, 28.998], ["Al", -1.733, 5.863, 15.972], ["Al", 3.425, 2.854, 15.883], ["Al", 8.421, 0.004, 16.093], ["Al", 0.93, 1.471, 15.99], ["Al", 0.76, 7.199, 15.877], ["Al", 5.833, 4.31, 16.078], ["Al", 0.812, 4.389, 16.082], ["Al", 5.834, 1.363, 15.986], ["Al", -4.181, 7.338, 15.878], ["Sc", -1.677, 2.902, 16.063], ["Sc", 3.353, -0.003, 15.693], ["Sc", 3.346, 5.802, 16.321], ["Al", 1.662, -0.005, 13.487], ["Al", 1.711, 5.795, 13.69], ["Al", 6.697, 2.903, 13.634], ["Al", -0.833, 4.346, 13.633], ["Al", 4.189, 1.463, 13.487], ["Al", 4.167, 7.22, 13.691], ["Al", -0.823, 7.24, 13.484], ["Al", 4.17, 4.381, 13.693], ["Al", -0.838, 1.448, 13.636], ["Sc", -3.323, 5.803, 13.596], ["Sc", 1.669, 2.875, 13.598], ["Sc", 6.683, 0.018, 13.6], ["Al", -0.006, 2.893, 11.237], ["Al", 5.024, 0.001, 11.193], ["Al", 5.009, 5.805, 11.239], ["Al", -2.509, 7.25, 11.195], ["Al", 2.526, 4.359, 11.242], ["Al", 7.533, 1.459, 11.238], ["Al", 2.514, 1.448, 11.195], ["Al", 2.514, 7.233, 11.24], ["Al", -2.501, 4.343, 11.239], ["Sc", 10.016, -0.005, 11.246], ["Sc", 0.02, 5.776, 11.246], ["Sc", 5.032, 2.927, 11.247], ["Si", 1.877, 7.495, 18.14], ["Si", 3.329, 0.025, 18.259], ["Si", -0.354, 1.312, 18.125], ["Si", 6.306, 2.566, 18.121], ["Si", 2.605, 3.708, 18.14], ["Si", -0.96, 4.867, 18.121], ["Si", 5.521, 6.234, 18.14], ["Ni", 1.201, 5.385, 18.87], ["Ni", -2.382, 6.6, 18.896], ["Ni", 4.027, 7.878, 18.867], ["Ni", 5.515, 0.474, 18.896], ["Ni", 1.846, 1.68, 18.913], ["Ni", -1.685, 2.915, 19.034], ["Ni", 4.774, 4.181, 18.867], ["Si", -0.238, 7.057, 19.594], ["Si", -3.852, 8.289, 19.597], ["Si", 7.638, 0.841, 19.674], ["Si", 4.046, 2.103, 19.598], ["Si", 0.467, 3.336, 19.679], ["Si", 6.918, 4.576, 19.671], ["Si", 3.334, 5.814, 19.609], ["Si", 4.045, 7.889, 21.176], ["Si", 5.496, 0.436, 21.19], ["Si", 1.887, 1.682, 21.199], ["Si", -1.688, 2.916, 21.276], ["Si", 4.773, 4.16, 21.175], ["Si", 1.18, 5.395, 21.177], ["Si", -2.408, 6.632, 21.189], ["Ni", 3.332, 5.814, 21.965], ["Ni", -0.251, 7.057, 21.962], ["Ni", -3.845, 8.297, 21.963], ["Ni", 7.638, 0.829, 22.018], ["Ni", 4.049, 2.091, 21.964], ["Ni", 0.474, 3.341, 22.021], ["Ni", 6.905, 4.579, 22.016], ["Si", 1.896, 7.462, 22.766], ["Si", 3.331, 0.017, 22.749], ["Si", -0.247, 1.258, 22.768], ["Si", 6.196, 2.497, 22.768], ["Si", 2.623, 3.749, 22.767], ["Si", -0.975, 4.997, 22.768], ["Si", 5.476, 6.235, 22.766]]}, "run_times": ["r²SCAN relaxation of a bulk crystal, in our DFT code, 2 runs (3 to 4 atoms): 9 s each on 16 vCPUs (AMD EPYC, Intel Xeon).", "r²SCAN relaxation of the bulk crystals on their common plane lattice, in our DFT code (4 atoms): 79 s on 16 vCPUs (Intel Xeon).", "search for the stack's forms with the learned potentials PET-MAD-XS and PET-MAD, 2 runs (144 atoms): 597 to 737 s each on 16 vCPUs (AMD EPYC, Intel Xeon).", "r²SCAN relaxation of the stack, in our DFT code, 6 runs (140 to 144 atoms): 124 to 736 s each on 32 vCPUs (AMD EPYC, AMD EPYC 9755, Intel Xeon).", "r²SCAN single point of a strained bulk crystal, in our DFT code, 2 runs (3 to 4 atoms): 46 to 56 s each on 16 vCPUs (AMD EPYC, Intel Xeon).", "r²SCAN single point, in our DFT code (144 atoms): 1,419 s on 32 vCPUs (AMD EPYC 9755).", "r²SCAN relaxation of one of the parted halves, in our DFT code, 2 runs (60 to 84 atoms): 80 to 204 s each on 16 vCPUs (Intel Xeon).", "r²SCAN single point, in our DFT code, 2 runs (60 to 84 atoms): 986 to 1,067 s each on 16 vCPUs (Intel Xeon).", "PBEsol relaxation of a bulk crystal, in our DFT code, 2 runs (3 to 4 atoms): 8 s each on 16 vCPUs (AMD EPYC).", "PBEsol single point, in our DFT code, 2 runs (60 to 84 atoms): 333 to 549 s each on 16 vCPUs (Intel Xeon).", "RPBE relaxation of a bulk crystal, in our DFT code, 2 runs (3 to 4 atoms): 15 to 17 s each on 16 vCPUs (AMD EPYC, Intel Xeon).", "RPBE single point, in our DFT code, 2 runs (60 to 84 atoms): 248 to 426 s each on 16 vCPUs (AMD EPYC, Intel Xeon).", "PBEsol single point, in our DFT code (144 atoms): 25 s on one H100.", "RPBE single point, in our DFT code (144 atoms): 28 s on one H100.", "r²SCAN transmission in our DFT code (248 atoms): 114 s on one H100.", "PBEsol transmission in our DFT code, 2 runs (248 atoms): 78 to 390 s each on one H100.", "LAK transmission in our DFT code (248 atoms): 136 s on one H100."]}